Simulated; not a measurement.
{"step": "TaH3Cp2* + H* → TaH2Cp2* + H2*", "abbreviations": {"Cp": "cyclopentadienyl, C5H5"}, "face": "ε-TaN(10-11)", "about": "Part of a network of reactions for the thermal atomic layer deposition of TaN on itself. The slab was cut from the crystal at rev-vdW-DF2's lattice (a = 5.210, c = 2.913 Å), and is 9.2 Å thick, with its lowest 58% of atoms held and N outermost. In rev-vdW-DF2 it had the lowest surface energy of 12 endings with the film's own formula, of 4 low-index faces that aren't polar, each in its smallest cell. In rev-vdW-DF2's tests of this slab with Cl, CO and an adatom, a finer k-mesh than the energies' moved an energy of adsorption by up to 0.02 eV (0.7%), a wider cell (where the site was the same) by 0.006 eV (0.3%), and more held layers by 0.03 eV (1.1%), where the percentages are of those energies' mean size. Vibrations are taken on a rigid slab, so by the reduced mass the stretch of a bond to one of its N, other than H's, can be a quarter or more too low. The film is taken to be this form of the crystal, though it may grow in another, or be amorphous.", "method": "Plane-wave PAW DFT in our DFT code. rev-vdW-DF2 made the structures and vibrations, from starts that learned potentials proposed, and r²SCAN+rVV10, optB88-vdW and RPBE are single points on those structures. optB88-vdW is close kin to rev-vdW-DF2, so their agreement shows little, and RPBE has no dispersion, so it binds large fragments too weakly. A star marks what is adsorbed. Each fragment is alone in its cell on a clean face, where a film that grows is crowded and rough. Energies are electronic, with no zero-point energy unless they say so. The slab is Ta84N84, with its lowest 98 atoms held, in a cell of 1.96 nm² by 27.5 Å, with a dipole correction. Its k-mesh is 2×2 shifted for structures and 2×2 shifted for energies, which are extrapolated from a Gaussian smearing of 0.2 eV. Each energy had a search for lower electronic states. rev-vdW-DF2's also tested for a magnet, and the other methods have spin only where it found one. Wavenumbers are with the slab held still, so by the reduced mass the stretch of a bond to one of its atoms is too low, by up to about half where that atom is much the lighter. Reactants and products are each at their lowest found, and apart, from runs that aren't among those timed here. For a metal complex that any cycle doses, a whole silane, H2, O2, O3 and N2O, that is only among the forms in which it lands from the gas. Atoms count as bonded within 1.22 times the sum of their covalent radii plus 0.1 Å, and hollows of different stacking aren't told apart.", "search": "The learned potential PET-MAD began 18 scans and 40 guesses with the bonds half made, and refined the lowest, which it also tried at 24 other places. Another learned potential climbed from 32 copies of the lowest tops. A second search began from a low pose of TaH3Cp2* that DFT had relaxed. DFT tried 1 of the lowest paths, and a lower one may exist. Moves between sites and conformers are taken to be faster than the step. One calculator jumped between all these structures, which is the likely cause of any warning on its trajectory's energy.", "known_errors": ["Against 15 barriers of small molecules on Ru, Rh, Ir and NiAl, derived from measurements (three are those of functionals that match molecular beams, one of them RPBE), the mean absolute error was 0.41 eV (46% of the mean size) in rev-vdW-DF2, 0.50 (55%) in r²SCAN+rVV10, 0.35 (39%) in optB88-vdW and 0.16 (18%) in RPBE. On average rev-vdW-DF2 put the 7 from the gas 0.56 eV (77%) too low, the 5 splittings on the surface 0.29 eV (31%) too low and the 3 recombinations 0.28 eV (22%) too high. In rev-vdW-DF2, 29 differences between them of over 0.2 eV (0.87 on average) were 58% off, and 86% had the right sign. So rev-vdW-DF2 missed our pass mark (0.2 eV and 25%, with differences under 50% off and 85% right in sign). RPBE met it. Trends between faces are barely tested. No measured case had a halogen, a precursor or a large ligand, or was on Mo or a silicide.", "In all 26 whole reactions that were checked against tabulated enthalpies (of metal halides, carbonyls and RuO₄), all four methods put the way from the gaseous precursor to the film too far uphill, by a mean 1.6 to 1.9 eV a molecule (47% to 57% of the mean size). Their spread doesn't show this error, and how it's shared among the steps is unknown.", "A random 162 steps were searched again on PET-MAD alone, about three times as hard and from another seed. In rev-vdW-DF2 its top was over 0.1 eV lower (about 14% of a typical barrier) in 24, and that much higher in 11. Only 10 of the lower ones were converged saddles that lead to the products, and those were at most 0.5 eV lower.", "As a test of the program alone, VASP made r²SCAN+rVV10 single points on the same structures for 1099 steps of smaller fragments without spin. Its barriers differed from our DFT code's by a mean 0.004 eV (0.6% of their mean size), and by at most 0.03."], "outcome": "On the lowest proposed path DFT found no saddle, and its products relaxed straight back to the reactants. The path may rise further, so the barrier is a lower bound for it. The top is no stationary point: DFT relaxed it with its reacting coordinates held where PET-MAD's path was highest, and with springs on any other bond within the adsorbate that was about to part.", "top_above_the_reactants_eV": {"r²SCAN+rVV10": 3.2, "optB88-vdW": 2.87, "RPBE": 2.38}, "rates": {"about": "By transition-state theory, at kT/h over the highest in free energy of the top and the two sides, with no tunnelling, diffusion or count of equivalent paths. Where two fragments meet, a constant is per site, and is to be multiplied by both coverages. The adsorbate's atoms vibrate harmonically on a rigid slab, with imaginary modes and those under 50 cm⁻¹ raised to that, which understates the entropy of what is loosely bound.", "°C": [200, 300, 400], "forward": {"rev-vdW-DF2_zero_point_change_to_the_top_eV": -0.03, "rev-vdW-DF2_prefactor_over_the_top_at_300_°C_per_s": "2.3e+14", "log10_rate_constant_per_s": {"rev-vdW-DF2": [-16.6, -11.1, -7.3], "r²SCAN+rVV10": [-19.5, -13.5, -9.3], "optB88-vdW": [-16.0, -10.6, -6.8], "RPBE": [-10.7, -6.3, -3.1], "range": [8.8, 7.2, 6.2], "range_without_RPBE": [3.5, 2.9, 2.5]}}}, "in_rev-vdW-DF2": {"apart": {"TaH3Cp2*": "Ta to 1 N and 2 Ta; C to 1 Ta (×3); C to 2 Ta; H to 2 Ta; H to 1 Ta", "H*": "H to 2 Ta", "TaH2Cp2*": "Ta to 2 N and 4 Ta; C to 2 Ta; C to 3 Ta; H to 1 Ta (×3); C to 1 Ta (×2)"}, "along_the_path": {"before": {"eV_against_the_top_on_the_structures_mesh": -0.88, "parting_Ta1–H23_Å": 1.88, "forming_H23–H25_Å": 2.01, "bonded": "Ta to 1 N and 4 Ta; H to 1 Ta (×3); H to 3 Ta"}, "top": {"eV_against_the_top_on_the_structures_mesh": 0.0, "parting_Ta1–H23_Å": 2.45, "forming_H23–H25_Å": 1.01, "bonded": "Ta to 1 N and 2 Ta; H to 1 Ta (×4)"}}, "at_the_top": {"bonds_to_the_slab_Å": {"Ta1–N(s)": [2.12], "Ta1–Ta(s)": [3.31], "H22–Ta(s)": [2.04], "H23–Ta(s)": [2.04], "H24–Ta(s)": [1.97], "H25–Ta(s)": [1.91]}, "own_bonds_Å": {"Ta1–C2": 2.47, "Ta1–C4": 2.45, "C2–C4": 1.43, "Ta1–C6": 2.42, "C4–C6": 1.42, "Ta1–C8": 2.4, "C6–C8": 1.42, "Ta1–C10": 2.43, "C2–C10": 1.42, "C8–C10": 1.43, "C12–C14": 1.4, "Ta1–C16": 2.45, "C14–C16": 1.44, "Ta1–C18": 2.48, "C16–C18": 1.44, "C12–C20": 1.41, "C18–C20": 1.42, "Ta1–H22": 1.88, "Ta1–H24": 1.88}, "bader_charge_e": -0.32, "bader_charges_e": {"Ta1": 1.83, "C2": -0.13, "C4": -0.15, "C6": -0.12, "C8": -0.16, "C10": -0.14, "C12": -0.04, "C14": -0.04, "C16": -0.24, "C18": -0.2, "C20": -0.04}, "work_function_eV": {"clean": 4.27, "with_it": 3.75}, "d_band_centre_of_the_bonded_atoms_when_clean_eV": 0.88, "largest_move_of_a_slab_atom_Å": 0.12, "wavenumbers_cm-1": "454i 32 46 50 65 83 95 118 121 155 161 184 274 292 311 317 441 464 568 576 588 593 732 733 750 788 791 800 812 814 819 827 830 832 856 889 895 896 944 997 998 1007 1016 1047 1051 1052 1065 1091 1116 1119 1196 1232 1243 1244 1333 1347 1353 1362 1371 1409 1415 1421 1444 1505 1654 3042 3043 3103 3111 3119 3132 3135 3145 3177 3192", "structure_Å": "Ta1 0.00 0.00 1.84; C2 -0.13 1.39 3.87; H3 -1.05 1.54 4.41; C4 0.36 2.22 2.81; H5 -0.13 3.10 2.41; C6 1.62 1.70 2.43; H7 2.26 2.08 1.62; C8 1.90 0.54 3.19; H9 2.79 -0.08 3.12; C10 0.82 0.36 4.10; H11 0.74 -0.42 4.85; C12 -1.98 -1.08 4.85; H13 -2.05 -0.94 5.93; C14 -2.60 -0.30 3.88; H15 -3.28 0.54 4.05; C16 -2.21 -0.76 2.58; H17 -2.88 -0.65 1.72; C18 -1.32 -1.87 2.78; H19 -1.11 -2.66 2.06; C20 -1.17 -2.03 4.19; H21 -0.53 -2.77 4.67; H22 0.91 -1.61 1.50; H23 -1.92 1.34 1.11; H24 -0.93 -0.85 0.44; H25 -2.88 1.58 1.35; Ta(s) -0.25 1.14 -1.26; Ta(s) 0.60 -1.64 -0.51; N(s) 1.12 0.29 0.07; Ta(s) -2.94 2.11 -0.48"}}, "notes": ["H2* has no energy, as it relaxed to 2 H*.", "Whatever has over nine atoms other than H is in a wider cell than the rest. Each energy is taken against its own cell's clean slab."], "doubts": ["Some of these results are doubtful; see the notes after them."], "notes_on_the_results": {"doubts": ["TaH3Cp2* has a ring that lies on the slab, and holds its Ta by only one carbon, so it's well on the way to splitting.", "TaH2Cp2* has a ring that lies on the slab, and holds its Ta by only one carbon, so it's well on the way to splitting."]}, "run_times": ["a search for a fragment's poses with the learned potential PET-MAD (192 atoms): 3,601 s on 16 vCPUs (Intel Xeon).", "a search for a step's saddles with the learned potential PET-MAD, 2 runs (193 atoms): 4,082 to 5,647 s each on 16 vCPUs (AMD EPYC).", "a run of our DFT code that needed more memory, 3 runs (168 to 193 atoms): 312 to 1,271 s each on 16 vCPUs (AMD EPYC, Intel Xeon).", "rev-vdW-DF2 search for a saddle and its ends in our DFT code, with the learned potential PET-MAD choosing the steps (193 atoms): 10,404 s on 32 vCPUs (Intel Xeon).", "rev-vdW-DF2 relaxation of a slab in our DFT code (168 atoms): 202 s on 16 vCPUs (Intel Xeon).", "rev-vdW-DF2 single point on a slab in our DFT code, with a search for lower electronic states, 2 runs (168 to 193 atoms): 890 to 1,993 s each on 32 vCPUs (AMD EPYC, Intel Xeon).", "r²SCAN+rVV10 single point on a slab in our DFT code, with a search for lower electronic states, 2 runs (168 to 193 atoms): 741 to 1,000 s each on 16 vCPUs (AMD EPYC, Intel Xeon).", "optB88-vdW single point on a slab in our DFT code, with a search for lower electronic states, 2 runs (168 to 193 atoms): 277 to 496 s each on 16 vCPUs (Intel Xeon).", "RPBE single point on a slab in our DFT code, with a search for lower electronic states, 2 runs (168 to 193 atoms): 431 to 661 s each on 16 vCPUs (Intel Xeon).", "rev-vdW-DF2 single point on a slab in our DFT code, with a search for lower electronic states (168 atoms): 192 s on 16 vCPUs (AMD EPYC).", "searches for saddles and their ends with a learned potential, and not DFT (193 atoms): 46 s on one shared H100.", "rev-vdW-DF2 search for a saddle and its ends in our DFT code, with the learned potential PET-MAD choosing the steps (193 atoms): 4,856 s on 16 vCPUs (AMD EPYC).", "rev-vdW-DF2 relaxation of a held top in our DFT code, with the learned potential PET-MAD choosing the steps (193 atoms): 399 s on 16 vCPUs (AMD EPYC).", "rev-vdW-DF2 force constants of an adsorbate by finite differences in our DFT code, 5 runs (193 atoms): 2,286 to 8,147 s each on 16 vCPUs (AMD EPYC, Intel Xeon)."]}